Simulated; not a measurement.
{"formula": "Tl2Ag(CO3)2", "space_group": "C2/m", "property": "orbital make-up of the electronic states", "method": {"name": "r²SCAN, with Löwdin's projections of the states", "program": "our DFT code", "known_error": "In our tests on 61 crystals, our DFT code and VASP agreed within 0.05 eV on a centre and 1 point on a share nine times in ten, but another choice of orbitals often changes a share by 10 to 60% of itself, and typically moves a centre by 0.1 eV, or by 0.3 for an early metal's d and 0.7 for a metal's p."}, "notes": ["Our DFT code projects the states on free atoms' orbitals, made orthogonal by Löwdin's method, and our own script averages over energy, so counts and shares are approximate.", "A shell's centre is the mean energy of the middle 80% of its filled states, over all its element's atoms, and its marks are the means around their 10% and 90% points. Its count includes its share of the bonds, so a formally empty shell has one too.", "What a shell has below the lowest energy that is counted, as in the 2s bands of N, O and F, is left out, so its count can be short.", "Energies are from the valence-band top, and states are counted down to −12 eV, or −17 for Tl 6s. A shell may have gaps between its marks, so its centre is a mean and needn't be a level. Weight in a distant band can pull a mark far out, and the centre too.", "The shares of the highest filled and the lowest empty state are means over any states that are degenerate with them. Those within 0.3 eV can differ, since a flatter band nearby can outweigh that state.", "The rest of the states lies in shells that aren't named, such as most elements' outer s, or in no orbital, as between the atoms. Most metals' empty p shells aren't projected on, so their neighbours' counts and shares take in part of that weight.", "These states are calculated without spin–orbit coupling, which would split Tl 6p.", "The remaining notes are on the crystal's structure and ground state.", "r²SCAN can choose the wrong magnetic order, or give one to a crystal that really has none."], "caution": "The crystal's structure or ground state is in some doubt; see the notes after the results.", "values": {"filled_shells": {"Tl 6s": {"electrons_per_atom": 1.9, "centre_eV": -2.87, "lower_mark_eV": -5.4, "upper_mark_eV": -0.6}, "Tl 6p": {"electrons_per_atom": 0.6, "centre_eV": -3.85, "lower_mark_eV": -7.9, "upper_mark_eV": -1.2}, "Ag 4d": {"electrons_per_atom": 9.5, "centre_eV": -3.38, "lower_mark_eV": -5.3, "upper_mark_eV": -1.6}, "C 2p": {"electrons_per_atom": 1.4, "centre_eV": -6.52, "lower_mark_eV": -7.3, "upper_mark_eV": -4.5}, "O 2p": {"electrons_per_atom": 4.7, "centre_eV": -3.75, "lower_mark_eV": -7.7, "upper_mark_eV": -0.8}}, "shares_within_0.3_eV_of_the_valence_band_top_percent": {"O 2p": 63, "Ag 4d": 28, "Tl 6s": 4, "C 2p": 1, "Tl 6p": 1, "the rest": 3}, "shares_within_0.3_eV_of_the_conduction_band_bottom_percent": {"O 2p": 56, "Ag 4d": 38, "C 2p": 1, "Tl 6p": 1, "the rest": 3}, "shares_of_the_highest_filled_state_percent": {"O 2p": 66, "Ag 4d": 29, "Tl 6s": 1, "C 2p": 1, "the rest": 3}, "shares_of_the_lowest_empty_state_percent": {"O 2p": 53, "Ag 4d": 40, "C 2p": 2, "Tl 6p": 1, "the rest": 4}}, "structure": {"cell": {"a": 11.335, "b": 5.207, "c": 6.585, "beta": 118.05}, "sites": [["Tl", "4i", 0.1845, 0, 0.7053], ["Ag", "2a", 0, 0, 0], ["C", "4i", 0.4897, 0, 0.7725], ["O", "4i", 0.3873, 0, 0.1639], ["O", "8j", 0.0803, 0.2893, 0.2638]], "relaxed_in": "r²SCAN", "starting_structure": "a calculated one from the Alexandria database"}, "ground_state": {"method": "r²SCAN", "program": "our DFT code", "energy_above_hull_meV_per_atom": 26, "magnetic_order": "antiferromagnetic"}, "notes_on_the_results": {"notes": ["The remaining notes are on the crystal's structure and ground state.", "In r²SCAN, a gap as narrow as this crystal's is often half the real one, or less."]}, "run_times": {"this_property": ["Our DFT code, r²SCAN single point with density of states (22 atoms, 100 k-points, 600-point k-mesh for the density of states, spin-polarised): 3.1 min on 16 vCPUs (Intel Xeon)."]}}